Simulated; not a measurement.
{"formula": "Cs3BrCl2", "space_group": "P-3m1", "property": "spin–orbit splittings at the band edges", "method": {"name": "r²SCAN with spin–orbit coupling", "program": "dft", "known_error": "In our tests on 11 semiconductors with no atom heavier than tellurium, r²SCAN's split-off energies were typically 5% under the measured ones (in Carrier and Wei, arXiv:cond-mat/0403409), while its gaps are usually too narrow, and its spin splittings have had only one test against measurement (Sakano et al., arXiv:1205.3005)."}, "notes": ["The bands, and so the gap, were made self-consistent with spin–orbit coupling, with no atom moved.", "The crystal has an inversion, which with time reversal keeps every level twofold, so no band's spins are split.", "The remaining notes are on the crystal's structure and ground state.", "The gap of a halide in r²SCAN+rVV10 is typically 25 to 35% too narrow, by our tests."], "structure": {"cell": {"a": 4.965, "c": 12.155}, "sites": [["Cs", "1a", 0, 0, 0], ["Cs", "2d", "1/3", "2/3", 0.3221], ["Br", "1b", 0, 0, 0.5], ["Cl", "2d", "1/3", "2/3", 0.839]], "relaxed_in": "r²SCAN+rVV10", "starting_structure": "a calculated one from the Open Quantum Materials Database"}, "values": {"r²SCAN_gap_without_the_coupling_eV": 5.2, "r²SCAN_gap_with_the_coupling_eV": 5.05, "valence_top_at": "Γ", "conduction_bottom_at": "Γ", "valence_split_off_energy_eV": 0.42, "valence_spin_splitting_meV": 0, "valence_spin_splitting_coefficient_α_eV_Å": 0, "conduction_spin_splitting_meV": 0, "conduction_spin_splitting_coefficient_α_eV_Å": 0}, "ground_state": {"method": "r²SCAN+rVV10", "program": "dft", "energy_above_hull_meV_per_atom": 41, "magnetic_order": "none"}, "notes_on_the_results": {"notes": ["Without the coupling, the valence edge at Γ has three levels within 139 meV. With it, the second pair of levels there lies 100 meV lower than the first, and the third 482 meV lower. That fits one threefold level which the crystal field has split, with a split-off energy of 415 meV, though the levels' orbitals weren't examined.", "Without the coupling, the conduction edge isn't a threefold level that lies clear of the other bands, so it gets no split-off energy."]}, "run_times": {"this_property": ["r²SCAN single point, 2 runs (6 atoms): 6 s (50 k-points) and 8 s (144 k-points) on 4 vCPUs (AMD EPYC).", "r²SCAN single point with band energies, 2 runs (6 atoms, 50 k-points): 7 s (bands at 3 k-points) and 12 s (bands at 51 k-points) on 4 vCPUs (AMD EPYC).", "r²SCAN+SOC single point with band energies (6 atoms, 50 k-points, with a search for the band edges over many further k-points): 19 s on 16 vCPUs (Intel Xeon).", "Together these used 7.3 vCPU-minutes."]}}